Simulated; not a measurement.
{"title": "Infrared bands before and after a step. Co-reactant's ligand exchange, on α-cristobalite SiO₂(101) with 4.9 single silanols per nm²: first HfCl₄ binds at O–H and loses Cl as HCl; and in this step H₂O replaces the grafted group's Cl with OH, releasing HCl", "sort": "co-reactant's ligand exchange", "process": "Steps of this sort occur in a co-reactant's half-cycle of atomic layer deposition. These molecules and this surface are one of many combinations that were calculated for comparison, and need not be a working process.", "equation": "O–HfCl₃* + H₂O → O–HfCl₂(OH)* + HCl", "notation": "A star marks what is bound to the surface. The atoms before a grafted atom count the surface's hydrogens that its ligands have taken, and it may be bonded to more.", "surface": "α-cristobalite SiO₂(101) with 4.9 single silanols per nm², carrying the product of O–H* + HfCl₄ → O–HfCl₃* + HCl. Its Hf atom is bonded to one O and one OH of the face's own", "molecules": ["HfCl₄, hafnium tetrachloride", "H₂O, water", "HCl, hydrogen chloride"], "series": [{"series": "on several surfaces: first HfCl₄ binds at X–H and loses Cl as HCl; and in this step H₂O replaces the grafted group's Cl with OH, releasing HCl", "what_changes": "the surface", "here": "α-cristobalite SiO₂(101) with 4.9 single silanols per nm²"}, {"series": "on α-cristobalite SiO₂(101) with 4.9 single silanols per nm²: first MCl₄ binds at O–H and loses Cl as HCl; and in this step H₂O replaces the grafted group's Cl with OH, releasing HCl", "what_changes": "the central atom M", "here": "Hf"}, {"series": "on α-cristobalite SiO₂(101) with 4.9 single silanols per nm²: first HfL₄ binds at O–H and loses L as HL; and in this step H₂O replaces the grafted group's L with OH, releasing HL", "what_changes": "the ligand L", "here": "Cl"}, {"series": "on α-cristobalite SiO₂(101) with 4.9 single silanols per nm²: first a precursor of Hf binds at O–H and loses Cl as HCl; and in this step H₂O replaces the grafted group's Cl with OH, releasing HCl", "what_changes": "the rest of the precursor", "here": "HfCl₄"}, {"series": "on α-cristobalite SiO₂(101) with 4.9 single silanols per nm²: first HfCl₄ binds at O–H and loses Cl as HCl; and in this step HY replaces the grafted group's Cl with Y, releasing HCl", "what_changes": "the molecule HY", "here": "H₂O"}, {"series": "on α-cristobalite SiO₂(101) with 4.9 single silanols per nm²: H₂O replaces one Cl of grafted HfCl₄ after another", "what_changes": "the number of ligands already replaced", "here": 0}], "method": {"structures": "The slab was cut from the bulk crystal, with two sheets of tetrahedra. Its lowest layers are held at the bulk's places, and their cut bonds are capped with H. Its top was annealed with the learned potential PET-MAD-S 1.6, and r²SCAN+rVV10 then chose among several forms. The cell has r²SCAN+rVV10's own lattice constants. A learned potential (or in a few steps a rule) proposed the step's product, and r²SCAN+rVV10 in our DFT code relaxed it and the surface before the step. Lower forms may exist. The periodic cell is 12.86 by 12.86 Å at 99°, with about 10 Å of vacuum along z. For this record each method relaxed all but the 40 held atoms again, in that same cell, by our quasi-Newton optimiser on VASP's forces, to 0.015 eV/Å unless a doubt says otherwise.", "dft": "Plane-wave PAW DFT in VASP 6.6.1, with a cutoff of 520 eV, the Γ point alone, Gaussian smearing of 0.01 eV, a dipole correction, and no spin unless a note says so. A value is r²SCAN+rVV10's unless it names another method.", "vibrations": "Each method's force constants are from central differences of its forces, at ±0.03 Å, or ±0.015 Å for an H on C, N, O, F or another H. Only the atoms whose positions are listed move: the added and the reacting groups, some other groups whose bond to H the step stretches, shortens or turns, and some of the atoms that hold them. The others are held in place, and atoms that a translation of the slab relates share their constants.", "bands": "A band gathers nearby modes with one assignment, and gives their summed intensity and their mean wavenumber, weighted by the intensities of r²SCAN+rVV10's modes. Another method's modes, and those with every moving H replaced by D, are matched by overlap, and left out where that is poor. Modes under 300 cm⁻¹ aren't given, nor the slab's own, nor most that are dark because like groups move out of phase. A band's coupling is the kinetic energy that the held neighbours would have as free masses, as a share of its own. It's stated from 4%, where the band is less sure, and the band is left out from 8%, or from 30% for a ligand's own motion. Some that are given still lie among the slab's own phonons, and would mix with them.", "assignments": "Our code makes the assignments, by each bond's share of the potential energy and the bends' kinetic energies. Shares are rough for bends, and for bonds in a ring or a bridge, so a name with a share under half is unsure too. “On” lists a group's bonded neighbours, and a dash says nothing of a bond's order. Symmetric and antisymmetric compare a bridge's bonds to like atoms, and otherwise the like bonds of the atom that is named first. A skeletal bend changes the directions of the named atom's bonds to heavy atoms. Its share is scaled down above 1100 cm⁻¹, where such motion is mostly recoil. A group is called hydrogen-bonded if its H points towards a C, N, O or F within 2.2 Å, and weakly so within 2.6 Å. Those limits are 2.3 and 2.9 Å for a heavier chalcogen or halogen, and 1.8 and 2.05 Å for a hydride. A force constant is the Cartesian one between the bond's two atoms, along the bond, and not a valence one.", "intensities": "An intensity is the usual double-harmonic one, per mole of cells, for only the named directions of the field. The normal one is from the slope of the whole cell's dipole, so it includes the slab's screening, and is that for a field in the vacuum. That slope is found from the forces in fields of ±0.1 V/Å in PBEsol, and otherwise from the displacements. The in-plane one sums both directions, from PBEsol's Born charges by perturbation theory, with no dipole correction. These are rough on so few k-points, and what their sum misses zero by is taken off the slab's own heavy atoms. ", "anharmonicity": "“With anharmonicity” is an estimate for stretches of H, which takes each bond as a Morse oscillator whose exponent is from DFT's forces at ±0.06 Å, with one exponent for all of a carbon's H. It's rough for hydrogen-bonded groups."}, "known_errors": ["Against 27 measured bands of groups on oxides and nitrides, mostly as powders or films, r²SCAN+rVV10's wavenumbers (with anharmonicity for stretches of H, and otherwise harmonic) are a median 1.5% off, or 27 cm⁻¹, with 11 too high. 25 are within 6%, and the worst is 9% off. Of 24 differences of 20 cm⁻¹ or more between like bands, 19 have the right sign, and their median error is 60%. 2 more measured bands couldn't be matched with a calculated one. 1 hadn't finished, and couldn't turn the verdict. That missed our marks, which were a median of 2.5%, nine in ten within 6%, four signs in five, and differences to 50%.", "Intensities weren't checked on surfaces. In 21 measured bands of 8 small gases, r²SCAN+rVV10's are a median 18% off, and lie between 0.7 and 1.6 times the measured ones, which are themselves unsure by 10 to 20%.", "On 10 structures, letting one more shell of atoms move moved the bands above 1200 cm⁻¹ by a median of under 0.1% (at most 0.9%), and moved or split the lower ones by a median 0.7% (at most 7.4%). The former's intensities of over 10 km/mol changed by a median of under 1% (at most 87%).", "On 10 structures, a cutoff of 800 eV with finer grids (or on a metal a finer k-mesh and semicore shells) moved the bands above 1200 cm⁻¹ by a median 0.4% (at most 0.9%), and moved or split the lower ones by a median 0.2% (at most 2.1%). The former's intensities of over 10 km/mol changed by a median 3% (at most 25%).", "Wavenumbers are unscaled, and are for this one structure at rest, with its periodic images moving in phase. Overtones, Fermi resonances, line widths, temperature, other conformers and sites, and coupling to groups that are held are all left out."], "before_the_step": {"moving_atoms": "HfSi₄H₃O₄Cl₃", "modes_given": "10 of 45", "bands": [{"assignment": "O–H stretch of weakly hydrogen-bonded OH on Si", "at": "O97 O106", "modes": 2, "harmonic_per_cm": {"r²SCAN+rVV10": 3780, "rev-vdW-DF2": 3644, "PBEsol": 3598}, "range_per_cm": [3776, 3783], "with_anharmonicity_per_cm": 3589, "harmonic_with_D_per_cm": 2754, "bond_Å": {"r²SCAN+rVV10": 0.963, "rev-vdW-DF2": 0.974, "PBEsol": 0.978}, "force_constant_eV_per_Å2": 49.1, "hydrogen_bond": "2.54 Å from H to Cl or O"}, {"assignment": "O–H stretch of hydrogen-bonded OH on Hf and Si", "at": "O104", "modes": 1, "harmonic_per_cm": {"r²SCAN+rVV10": 3537, "rev-vdW-DF2": 3392, "PBEsol": 3267}, "with_anharmonicity_per_cm": 3326, "harmonic_with_D_per_cm": 2576, "normal_intensity_km_per_mol": {"r²SCAN+rVV10": 0.2, "rev-vdW-DF2": 0.7, "PBEsol": 2.2}, "bond_Å": {"r²SCAN+rVV10": 0.978, "rev-vdW-DF2": 0.99, "PBEsol": 0.998}, "force_constant_eV_per_Å2": 42.9, "hydrogen_bond": "2.15 Å from H to O"}, {"assignment": "bend of OH on Hf and Si", "at": "O104", "modes": 1, "harmonic_per_cm": {"r²SCAN+rVV10": 1136, "rev-vdW-DF2": 1124, "PBEsol": 1152}, "harmonic_with_D_per_cm": 870}, {"assignment": "Si–O stretch of O on Hf and Si", "at": "O98", "share_percent": 54, "mixed_with": "Hf–O stretch of O on Hf and Si (27%)", "modes": 1, "harmonic_per_cm": {"r²SCAN+rVV10": 1029, "rev-vdW-DF2": 997, "PBEsol": 1009}, "harmonic_with_D_per_cm": 1032, "normal_intensity_km_per_mol": {"r²SCAN+rVV10": 340, "rev-vdW-DF2": 340, "PBEsol": 340}, "in_plane_intensity_km_per_mol": {"PBEsol": 270}, "bond_Å": {"r²SCAN+rVV10": 1.62, "rev-vdW-DF2": 1.631, "PBEsol": 1.629}, "force_constant_eV_per_Å2": 23.5}, {"assignment": "Si–O stretch of OH on Si", "at": "O106", "share_percent": 76, "mixed_with": "motion of the slab's own bonds (18%)", "modes": 1, "harmonic_per_cm": {"r²SCAN+rVV10": 988, "rev-vdW-DF2": 961, "PBEsol": 975}, "harmonic_with_D_per_cm": 963, "normal_intensity_km_per_mol": {"r²SCAN+rVV10": 5.1, "rev-vdW-DF2": 1.5, "PBEsol": 1.5}, "in_plane_intensity_km_per_mol": {"PBEsol": 140}, "bond_Å": {"r²SCAN+rVV10": 1.612, "rev-vdW-DF2": 1.625, "PBEsol": 1.619}, "force_constant_eV_per_Å2": 29.6}, {"assignment": "Si–O stretch of OH on Si", "at": "O97", "share_percent": 73, "mixed_with": "motion of the slab's own bonds (20%)", "modes": 1, "harmonic_per_cm": {"r²SCAN+rVV10": 929, "rev-vdW-DF2": 903, "PBEsol": 909}, "harmonic_with_D_per_cm": 908, "normal_intensity_km_per_mol": {"r²SCAN+rVV10": 30, "rev-vdW-DF2": 21, "PBEsol": 27}, "in_plane_intensity_km_per_mol": {"PBEsol": 31}, "bond_Å": {"r²SCAN+rVV10": 1.634, "rev-vdW-DF2": 1.647, "PBEsol": 1.643}, "force_constant_eV_per_Å2": 25.3}, {"assignment": "bend of OH on Si", "at": "O97 O106", "share_percent": 65, "mixed_with": "motion of the slab's own bonds (17%); Si–O stretch of OH on Si (15%)", "coupling_percent": 5, "modes": 2, "harmonic_per_cm": {"r²SCAN+rVV10": 864, "rev-vdW-DF2": 848, "PBEsol": 848}, "range_per_cm": [858, 875], "by_field_per_cm": {"normal": 874, "in_plane": 861}, "normal_intensity_km_per_mol": {"r²SCAN+rVV10": 140, "rev-vdW-DF2": 130, "PBEsol": 120}}, {"assignment": "Si–O stretch of OH on Hf and Si", "at": "O104", "coupling_percent": 4, "modes": 1, "harmonic_per_cm": {"r²SCAN+rVV10": 829, "rev-vdW-DF2": 799, "PBEsol": 807}, "harmonic_with_D_per_cm": 809, "normal_intensity_km_per_mol": {"r²SCAN+rVV10": 32, "rev-vdW-DF2": 33, "PBEsol": 28}, "bond_Å": {"r²SCAN+rVV10": 1.675, "rev-vdW-DF2": 1.688, "PBEsol": 1.685}, "force_constant_eV_per_Å2": 18.7}], "strongest_left_out_for_their_coupling": ["skeletal bend at Hf on three Cl and two O", "torsion of OH on Si", "antisymmetric Hf–Cl stretch of Cl on Hf", "Hf–Cl stretch of Cl on Hf", "bend of OH on Hf and Si"]}, "after_the_step": {"moving_atoms": "HfSi₄H₄O₅Cl₂", "modes_given": "15 of 48", "bands": [{"assignment": "O–H stretch of OH on Hf", "at": "O116", "modes": 1, "harmonic_per_cm": {"r²SCAN+rVV10": 3805, "rev-vdW-DF2": 3683, "PBEsol": 3700}, "with_anharmonicity_per_cm": 3621, "harmonic_with_D_per_cm": 2769, "bond_Å": {"r²SCAN+rVV10": 0.963, "rev-vdW-DF2": 0.973, "PBEsol": 0.973}, "force_constant_eV_per_Å2": 49.5}, {"assignment": "O–H stretch of OH on Si", "at": "O106", "modes": 1, "harmonic_per_cm": {"r²SCAN+rVV10": 3799, "rev-vdW-DF2": 3657, "PBEsol": 3670}, "with_anharmonicity_per_cm": 3612, "harmonic_with_D_per_cm": 2766, "bond_Å": {"r²SCAN+rVV10": 0.963, "rev-vdW-DF2": 0.974, "PBEsol": 0.975}, "force_constant_eV_per_Å2": 49.4}, {"assignment": "O–H stretch of OH on Hf and Si", "at": "O104", "modes": 1, "harmonic_per_cm": {"r²SCAN+rVV10": 3700, "rev-vdW-DF2": 3584, "PBEsol": 3578}, "with_anharmonicity_per_cm": 3511, "harmonic_with_D_per_cm": 2693, "bond_Å": {"r²SCAN+rVV10": 0.969, "rev-vdW-DF2": 0.979, "PBEsol": 0.981}, "force_constant_eV_per_Å2": 46.4}, {"assignment": "O–H stretch of hydrogen-bonded OH on Si", "at": "O97", "modes": 1, "harmonic_per_cm": {"r²SCAN+rVV10": 3408, "rev-vdW-DF2": 3277, "PBEsol": 3144}, "with_anharmonicity_per_cm": 3148, "harmonic_with_D_per_cm": 2489, "bond_Å": {"r²SCAN+rVV10": 0.979, "rev-vdW-DF2": 0.991, "PBEsol": 1.0}, "force_constant_eV_per_Å2": 40.9, "hydrogen_bond": "1.76 Å from H to O"}, {"assignment": "bend of OH on Hf and Si", "at": "O104", "share_percent": 67, "modes": 1, "harmonic_per_cm": {"r²SCAN+rVV10": 1051, "rev-vdW-DF2": 1020}}, {"assignment": "Si–O stretch of O on Hf and Si", "at": "O98", "share_percent": 42, "mixed_with": "Hf–O stretch of O on Hf and Si (20%)", "modes": 1, "harmonic_per_cm": {"r²SCAN+rVV10": 1017, "rev-vdW-DF2": 985, "PBEsol": 978}, "harmonic_with_D_per_cm": 1024, "bond_Å": {"r²SCAN+rVV10": 1.622, "rev-vdW-DF2": 1.634, "PBEsol": 1.632}, "force_constant_eV_per_Å2": 23.7}, {"assignment": "Si–O stretch of OH on Si", "at": "O97 O106", "share_percent": 62, "mixed_with": "motion of the slab's own bonds (20%)", "modes": 2, "harmonic_per_cm": {"r²SCAN+rVV10": 991, "rev-vdW-DF2": 966, "PBEsol": 975}, "range_per_cm": [981, 1001], "harmonic_with_D_per_cm": 959, "bond_Å": {"r²SCAN+rVV10": 1.613, "rev-vdW-DF2": 1.627, "PBEsol": 1.621}, "force_constant_eV_per_Å2": 28.9}, {"assignment": "Si–O stretch of OH on Si", "at": "O97", "share_percent": 41, "mixed_with": "bend of OH on Si (34%)", "modes": 1, "harmonic_per_cm": {"r²SCAN+rVV10": 926, "rev-vdW-DF2": 905, "PBEsol": 935}, "bond_Å": {"r²SCAN+rVV10": 1.614, "rev-vdW-DF2": 1.628, "PBEsol": 1.62}, "force_constant_eV_per_Å2": 28.0}, {"assignment": "bend of OH on Si", "at": "O106", "share_percent": 69, "modes": 1, "harmonic_per_cm": {"r²SCAN+rVV10": 881, "rev-vdW-DF2": 870, "PBEsol": 869}}, {"assignment": "Si–O stretch of OH on Hf and Si", "at": "O104", "share_percent": 49, "mixed_with": "torsion of OH on Si (17%)", "modes": 2, "harmonic_per_cm": {"r²SCAN+rVV10": 821, "rev-vdW-DF2": 798, "PBEsol": 828}, "range_per_cm": [816, 836], "by_field_per_cm": {"normal": 833, "in_plane": 820}, "bond_Å": {"r²SCAN+rVV10": 1.676, "rev-vdW-DF2": 1.689, "PBEsol": 1.686}, "force_constant_eV_per_Å2": 18.8}, {"assignment": "bend of OH on Hf", "at": "O116", "share_percent": 57, "mixed_with": "torsion of OH on Si (25%)", "coupling_percent": 5, "modes": 1, "harmonic_per_cm": {"r²SCAN+rVV10": 635, "rev-vdW-DF2": 615, "PBEsol": 632}, "harmonic_with_D_per_cm": 474}, {"assignment": "Hf–O stretch of OH on Hf", "at": "O116", "coupling_percent": 5, "modes": 1, "harmonic_per_cm": {"r²SCAN+rVV10": 582, "rev-vdW-DF2": 561, "PBEsol": 561}, "harmonic_with_D_per_cm": 556, "normal_intensity_km_per_mol": {"r²SCAN+rVV10": 0.1, "rev-vdW-DF2": 0.4, "PBEsol": 0.0}, "bond_Å": {"r²SCAN+rVV10": 1.992, "rev-vdW-DF2": 2.004, "PBEsol": 2.006}, "force_constant_eV_per_Å2": 16.7}, {"assignment": "Hf–Cl stretch of Cl on Hf", "at": "Cl114", "coupling_percent": 25, "modes": 1, "harmonic_per_cm": {"r²SCAN+rVV10": 374, "rev-vdW-DF2": 363, "PBEsol": 369}, "harmonic_with_D_per_cm": 373, "bond_Å": {"r²SCAN+rVV10": 2.339, "rev-vdW-DF2": 2.344, "PBEsol": 2.333}, "force_constant_eV_per_Å2": 13.3}], "strongest_left_out_for_their_coupling": ["torsion of OH on Si", "bend of OH on Hf and Si", "antisymmetric Hf–Cl stretch of Cl on Hf", "Hf–O stretch of O on Hf and Si", "Hf–Cl stretch of Cl on Hf", "torsion of OH on Hf"]}, "difference_spectrum": {"about": "r²SCAN+rVV10's harmonic spectrum of the moving groups alone, after the step less before, for a field along the normal, with Gaussian lines 20 cm⁻¹ wide at half height. These are its largest peaks above 1090 cm⁻¹ that come from the bands given, each as the km/mol of one line of the same height. A band that only shifts makes a loss beside a gain, though one of the two can be too low or too weak to be listed. Gases aren't included. Nor are any groups that were held, whose intensities can change by as much or more, as an adsorbate screens or turns them.", "peaks": [{"per_cm": 3804, "mostly": "O–H stretch of OH on Hf"}, {"per_cm": 3776, "mostly": "O–H stretch of weakly hydrogen-bonded OH on Si"}, {"per_cm": 3700, "mostly": "O–H stretch of OH on Hf and Si"}, {"per_cm": 3408, "mostly": "O–H stretch of hydrogen-bonded OH on Si"}, {"per_cm": 1136, "mostly": "bend of OH on Hf and Si"}], "held_groups": "By PBEsol's forces in fields of ±0.1 V/Å, and with each bond as a local mode, the held bonds' stretches' summed normal intensity goes from 161 to 204 km/mol for 4 O–H."}, "run_times": ["r²SCAN+rVV10 relaxation in VASP, after a rough warm-up in PBEsol, 2 runs (115 to 116 atoms): 1,047 to 2,308 s each on 32 vCPUs (AMD EPYC).", "r²SCAN+rVV10 force constants and dipole derivatives by finite differences in VASP, after a rough warm-up in PBEsol, 15 runs (115 to 116 atoms): 1,103 to 10,712 s each on 32 vCPUs (AMD EPYC, Intel Xeon).", "rev-vdW-DF2 relaxation in VASP, after a rough warm-up in PBEsol, 2 runs (115 to 116 atoms): 2,046 to 3,489 s each on 16 vCPUs (AMD EPYC, Intel Xeon).", "rev-vdW-DF2 force constants and dipole derivatives by finite differences in VASP, after a rough warm-up in PBEsol, 13 runs (115 to 116 atoms): 1,134 to 7,134 s each on 16 vCPUs (AMD EPYC, Intel Xeon).", "PBEsol relaxation in VASP, after a rough warm-up in PBEsol, 2 runs (115 to 116 atoms): 1,447 to 1,551 s each on 16 vCPUs (AMD EPYC).", "PBEsol force constants and dipole derivatives by finite differences in VASP, after a rough warm-up in PBEsol, 13 runs (115 to 116 atoms): 564 to 4,062 s each on 16 vCPUs (AMD EPYC, Intel Xeon).", "PBEsol Born charges by perturbation theory in VASP, after a rough warm-up in PBEsol, 2 runs (115 to 116 atoms): 7,212 to 13,859 s each on 16 vCPUs (AMD EPYC).", "PBEsol forces in two fields along the normal in VASP, after a rough warm-up in PBEsol, 2 runs (115 to 116 atoms): 295 to 325 s each on 16 vCPUs (AMD EPYC)."]}